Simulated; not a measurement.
{"formula": "Bi2Pd3O8", "space_group": "C2/m", "property": "electric field gradients and quadrupole couplings", "method": {"name": "r²SCAN", "program": "dft", "known_error": "In our tests on 74 crystals, none a known magnet or with a U, 83 quadrupole couplings lay typically 10% from the measured ones, but small ones can be far off, and in four salts with nearly degenerate d orbitals Fe's Mössbauer splittings were mostly 1.6 to 3 times too large."}, "notes": ["The gradients are for atoms at rest. Vzz is the tensor's principal value of largest size. A coupling is the size of eQVzz/h, for the isotope's tabulated quadrupole moment Q (Stone, IAEA, INDC(NDS)-0833, 2021, and for Bi arXiv:2503.19488). A site's number counts its element's sites in the structure's order. The gradients are calculated with harder PAW data than usual, which can change the gradients at elements other than Bi by about a tenth.", "Spin–orbit coupling is left out, which can move the gradients at and beside Bi. In our tests it moved some heavy elements' by next to nothing, and Bi's in Bi₂Se₃ by over half.", "The gradients are those of the magnetic state, whose order, uneven filling of the orbitals or slight distortion can give a site a gradient or an asymmetry that the structure's symmetry forbids. Where it makes a site's atoms differ, the largest is given. An NQR line leaves out the hyperfine field of that order, which would split it.", "The remaining notes are on the crystal's structure and ground state.", "r²SCAN can choose the wrong magnetic order, or give one to a crystal that really has none."], "caution": "Some of these results are doubtful; see the notes after them.", "values": {"sites": {"Bi": {"Vzz_1e21_V_per_m2": -7.67, "asymmetry": 0.49, "Vzz_axis": "towards a neighbouring O", "isotope": "209Bi", "quadrupole_coupling_size_MHz": 78.3, "highest_NQR_line_MHz": 12.8}, "Pd1": {"Vzz_1e21_V_per_m2": null}, "Pd2": {"Vzz_1e21_V_per_m2": null}, "O1": {"Vzz_1e21_V_per_m2": -5.76, "asymmetry": 0.79, "isotope": "17O", "quadrupole_coupling_size_MHz": 3.57, "highest_NQR_line_MHz": 0.976}, "O2": {"Vzz_1e21_V_per_m2": -15.3, "asymmetry": 0.11, "isotope": "17O", "quadrupole_coupling_size_MHz": 9.48, "highest_NQR_line_MHz": 2.84}, "O3": {"Vzz_1e21_V_per_m2": 7.15, "asymmetry": 0.33, "isotope": "17O", "quadrupole_coupling_size_MHz": 4.42, "highest_NQR_line_MHz": 1.3}}}, "structure": {"cell": {"a": 11.359, "b": 6.097, "c": 5.574, "beta": 111.67}, "sites": [["Bi", "4i", 0.2842, 0, 0.843], ["Pd", "2a", 0, 0, 0], ["Pd", "4h", 0, 0.2518, 0.5], ["O", "4i", 0.0965, 0, 0.4199], ["O", "4i", 0.4051, 0, 0.5766], ["O", "8j", 0.1201, 0.2318, 0.8714]], "relaxed_in": "r²SCAN", "starting_structure": "a calculated one from the Alexandria database"}, "ground_state": {"method": "r²SCAN", "program": "dft", "energy_above_hull_meV_per_atom": 110, "magnetic_order": "antiferromagnetic"}, "notes_on_the_results": {"notes": ["In 10²¹ V/m², Vzz comes out as −4.42 (asymmetry 0.51) at Pd1 and +1.41 (asymmetry 0.79) at Pd2. That isn't given as a value, since it's what is left of large parts that cancel, on which our codes have disagreed.", "By Löwdin's projections, Bi's p orbital along the axis of Vzz holds 0.54 electrons, and the two across it 0.52 each on average. These counts move charge from anions to cations, so they compare only between sites with like neighbours, and to about 0.03 electron. In our tests an imbalance of under 0.2 electron followed the gradient poorly.", "The remaining notes are on the crystal's structure and ground state.", "The ground state's band edges weren't searched for again with spin–orbit coupling, so its gap with that may be too wide.", "Without a U, the gap in r²SCAN of a compound with moments on an open d shell can be several times too narrow."]}, "run_times": {"this_property": ["r²SCAN single point with electric field gradients (26 atoms, 108 k-points, spin-polarised, 800 eV cutoff): 71 s on 16 vCPUs (AMD EPYC).", "r²SCAN single point (26 atoms, 108 k-points, spin-polarised): 61 s on 16 vCPUs (AMD EPYC).", "Together these used 35 vCPU-minutes."]}}